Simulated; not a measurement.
{"formula": "Ti3Ta2Nb2", "space_group": "C2/m", "property": "plasma frequency and Fermi velocity", "method": {"name": "r²SCAN", "program": "The DFT code and BoltzTraP2 26.3.1", "known_error": "In our tests on 28 metals, its plasma frequencies missed the measured ones by 13% in the median and were mostly too high, most of all in the magnets Fe and FeSn, at 1.7 and 2.6 times the measured."}, "notes": ["BoltzTraP2 interpolated the bands from 3596 irreducible k-points. The sums over the Fermi surface are at 300 K, without spin–orbit coupling. The plasma frequency is Drude's, unscreened. All electrons are taken to have one mean free path λ, which isn't calculated. Correlations that make electrons heavier are left out."], "values": {"plasma_frequency_eV": 5.22, "rms_fermi_velocity_1e5_m_per_s": 3.45, "resistivity_times_mean_free_path_1e-16_ohm_m2": 6.65, "lowest_plasma_frequency_eV": 4.5, "highest_plasma_frequency_eV": 6.03, "resistivity_times_mean_free_path_along_best_axis_1e-16_ohm_m2": 4.91, "resistivity_times_mean_free_path_along_worst_axis_1e-16_ohm_m2": 8.9}, "structure": {"cell": {"a": 10.455, "b": 3.284, "c": 7.267, "beta": 98.08}, "sites": [["Ti", "2a", 0, 0, 0], ["Ti", "4i", 0.4263, 0, 0.2975], ["Ta", "4i", 0.1464, 0, 0.4142], ["Nb", "4i", 0.2842, 0, 0.8638]], "relaxed_in": "r²SCAN", "starting_structure": "a calculated one from the Alexandria database"}, "ground_state": {"method": "r²SCAN", "program": "dft", "energy_above_hull_meV_per_atom": 60, "magnetic_order": "none"}, "notes_on_the_results": {"notes": ["The plasma frequency is 6.03 eV along b, 5.03 at 7° from c and 4.50 at 7° from the normal to the bc plane, with a root mean square of 5.22. On their own k-mesh, these sums have 1.55 states per eV and atom at the Fermi level.", "The resistivity times λ is 4.91 × 10⁻¹⁶ Ω m² along b, 7.40 at 4° from c and 8.90 at 4° from the normal to the bc plane, with a harmonic mean of 6.65."]}, "run_times": {"this_property": ["r²SCAN single point with band energies, 8 runs (7 atoms, 384 k-points): from 10 s (bands at 162 k-points) to 29 s (bands at 1,798 k-points) on 16 vCPUs, summing to 2.0 min.", "BoltzTraP2, band interpolation and Boltzmann transport, 3 runs (7 atoms, 11 bands): from 5 s (162 irreducible k-points) to 8 s (1,234 irreducible k-points) on 4 vCPUs (AMD EPYC), summing to 18 s.", "BoltzTraP2, band interpolation and Boltzmann transport (7 atoms, 11 bands, 3,596 irreducible k-points): 40 s on 32 vCPUs (AMD EPYC).", "Together these used 54 vCPU-minutes."]}}